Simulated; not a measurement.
{"formula": "Co2RhCl8", "space_group": "C2/m", "property": "electric field gradients and quadrupole couplings", "method": {"name": "r²SCAN+U+rVV10 (U = 2.3 eV on Co)", "program": "dft", "known_error": "In our tests on 74 crystals, none a known magnet or with a U, 83 quadrupole couplings lay typically 10% from the measured ones, but small ones can be far off, and in four salts with nearly degenerate d orbitals Fe's Mössbauer splittings were mostly 1.6 to 3 times too large."}, "notes": ["The gradients are for atoms at rest. Vzz is the tensor's principal value of largest size. A coupling is the size of eQVzz/h, for the isotope's tabulated quadrupole moment Q (Stone, IAEA, INDC(NDS)-0833, 2021). A site's number counts its element's sites in the structure's order.", "The gradients are those of the magnetic state, whose order, uneven filling of the orbitals or slight distortion can give a site a gradient or an asymmetry that the structure's symmetry forbids. Where it makes a site's atoms differ, the largest is given. An NQR line leaves out the hyperfine field of that order, which would split it.", "The remaining notes are on the crystal's structure and ground state.", "r²SCAN+U+rVV10 can choose the wrong magnetic order, or give one to a crystal that really has none.", "With a U, an order of the d orbitals can distort a crystal far more than it really does."], "caution": "Some of these results are doubtful; see the notes after them.", "values": {"sites": {"Co": {"Vzz_1e21_V_per_m2": 8.85, "asymmetry": 0.12, "isotope": "59Co", "quadrupole_coupling_size_MHz": 89.9, "highest_NQR_line_MHz": 19.2}, "Rh": {"Vzz_1e21_V_per_m2": -9.88, "asymmetry": 0.02}, "Cl1": {"Vzz_1e21_V_per_m2": 14.9, "asymmetry": 0.14, "Vzz_axis": "towards a neighbouring Rh", "isotope": "35Cl", "quadrupole_coupling_size_MHz": 29.5, "highest_NQR_line_MHz": 14.8}, "Cl2": {"Vzz_1e21_V_per_m2": -9.79, "asymmetry": 0.19, "Vzz_axis": "at 84° to its shortest bond (to Co)", "isotope": "35Cl", "quadrupole_coupling_size_MHz": 19.3, "highest_NQR_line_MHz": 9.72}, "Cl3": {"Vzz_1e21_V_per_m2": 17.6, "asymmetry": 0.34, "Vzz_axis": "towards a neighbouring Rh", "isotope": "35Cl", "quadrupole_coupling_size_MHz": 34.8, "highest_NQR_line_MHz": 17.7}}}, "structure": {"cell": {"a": 11.144, "b": 7.034, "c": 6.084, "beta": 91.33}, "sites": [["Co", "4h", 0, -0.264, 0.5], ["Rh", "2a", 0, 0, 0], ["Cl", "4i", 0.1177, 0, 0.685], ["Cl", "4i", 0.3728, 0, 0.348], ["Cl", "8j", 0.1162, 0.2335, 0.1672]], "relaxed_in": "r²SCAN+U+rVV10 (U = 2.3 eV on Co)", "starting_structure": "a calculated one from the Alexandria database"}, "ground_state": {"method": "r²SCAN+U+rVV10", "program": "dft", "energy_above_hull_meV_per_atom": 38, "magnetic_order": "antiferromagnetic", "kind_of_order_is_decided_in_this_method": false}, "notes_on_the_results": {"notes": ["By Löwdin's projections, Cl1's p orbital along the axis of Vzz holds 1.62 electrons, and the two across it 1.89 each on average; Cl2's p orbital along the axis of Vzz holds 1.94 electrons, and the two across it 1.80 each on average; Cl3's p orbital along the axis of Vzz holds 1.59 electrons, and the two across it 1.88 each on average. These counts move charge from anions to cations, so they compare only between sites with like neighbours, and to about 0.03 electron. In our tests such counts followed large changes of a gradient, but not always those of about 10%.", "At Co and Rh, a coarser mesh of k-points may change the gradient by up to a quarter, or by 0.04 × 10²¹ V/m² where it is small.", "The remaining notes are on the crystal's structure and ground state.", "The magnetic order is undecided, since the lowest states are too close to rank with confidence.", "The electrons with a U may settle in several states, and this is the lowest that a search found in this cell.", "The crystal comes out as a metal with its U, which suits insulators: a U favours moments, and an order of charges or orbitals that would open a gap can be missed.", "The ground state leaves out spin–orbit coupling, which is strong on Rh, and can change or remove the moments, and with them the order and any gap."]}, "run_times": {"this_property": ["r²SCAN+U+rVV10 single point with electric field gradients, 2 runs (22 atoms, spin-polarised): 2.6 min (180 k-points) and 5.7 min (420 k-points) on 16 vCPUs (Intel Xeon).", "r²SCAN+U+rVV10 single point (22 atoms, 192 k-points, spin-polarised): 4.0 min on 16 vCPUs (Intel Xeon).", "Together these used 3.3 vCPU-hours."]}}